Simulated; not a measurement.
{"formula": "Ag2HgSnTe2S2", "space_group": "C2", "property": "point defect", "of": {"defect": "Hg vacancy"}, "method": {"name": "r²SCAN+rVV10 supercell at one k-point, searched from several starting structures in PBEsol, corrected for its size, and set against HSE06's band edges", "program": "VASP 6.6.1, with our DFT code for the band edges and the permittivity, and pydefect 0.10.1 for the correction"}, "notes": ["The remaining notes are on the crystal's structure and ground state.", "The ground state's two gaps alone don't show whether spin–orbit coupling has inverted the bands.", "r²SCAN+rVV10 puts Cu's and Ag's filled d levels too high, so such a compound's gap is typically 0.6 to 1.1 eV too narrow, and can close."], "caution": "Some of these results are doubtful; see the notes after them.", "values": {"host_band_gap_eV": 0.65, "stable_charges": [0, -2], "transition_levels": [{"charges": "0/-2", "above_valence_band_eV": 0.53, "below_conduction_band_eV": 0.12}], "formation_energy_with_fermi_level_at_valence_band_top_eV": {"0": 0.96, "-1": 1.7, "-2": 2.01}, "formation_energy_with_fermi_level_in_mid_gap_eV": 0.96, "growth_for_these_energies": {"favours_the_defect": "most", "chemical_potentials_from_elements_at_0_K_eV": {"Hg": -0.32}, "in_equilibrium_with": ["the phases into which the crystal would decompose, in its place", "elemental Te", "solid HgTe from the Materials Project"]}, "opposite_growth": {"chemical_potentials_from_elements_at_0_K_eV": {"Hg": -0.08}, "in_equilibrium_with": ["the phases into which the crystal would decompose, in its place", "elemental Ag", "solid Ag₂Te from the Materials Project", "solid HgTe from the Materials Project"], "adds_to_formation_energy_eV": 0.24}, "capture_of_a_carrier": {"charge_before": -1, "captures": "electron", "zero_phonon_line_eV": 0.34, "relaxation_energy_eV": 0.15, "mean_phonon_energy_meV": 16, "huang_rhys_factor": 9.3, "classical_barrier_to_nonradiative_capture_eV": 0.06, "emission_peak_if_radiative_eV": null, "emission_width_at_300_K_eV": null}}, "structure": {"cell": {"a": 13.695, "b": 6.025, "c": 6.037, "beta": 115.1}, "sites": [["Ag", "4c", 0.247, 0, 0.3164], ["Hg", "2a", 0, 0.5451, 0], ["Sn", "2b", 0, 0.0584, 0.5], ["Te", "4c", 0.1405, 0.7852, 0.8666], ["S", "4c", 0.1143, 0.2687, 0.3588]], "relaxed_in": "r²SCAN+rVV10", "starting_structure": "a calculated one from the Open Quantum Materials Database"}, "ground_state": {"method": "r²SCAN+rVV10", "program": "our DFT code", "energy_above_hull_meV_per_atom": 59, "magnetic_order": "none"}, "notes_on_the_results": {"notes": ["Charges from +2 to −2 were calculated, in a supercell of 48 atoms whose images lie 11.4 Å apart. There, at one mean-value k-point, away from Γ, VASP relaxed 24 defect structures with PBEsol, and then, with r²SCAN+rVV10, the best at each charge that the defect held. A relaxation stops, often at its first step in the second functional, once it is predicted to gain under 4 meV more in the first or 8 meV in the second, and that gain is counted. One that runs out of steps may have up to 50 meV left. The size correction (after Kumagai and Oba) uses a static permittivity of 13.5 to 17.2 by axis, from our DFT code's perturbation theory with r²SCAN. That functional gives this crystal a direct gap of only 0.26 eV, so the permittivity is a rough one, from a coarse k-mesh that avoids the points of high symmetry.", "Aligned by the mean electrostatic potential, HSE06's valence-band top lies 0.30 eV below r²SCAN+rVV10's, and its conduction-band bottom 0.14 eV above r²SCAN+rVV10's, whose gap is 0.21 eV with the supercell's settings. These values leave out spin–orbit coupling, which narrows the ground state's gap by 0.07 eV. Unless it is said below, a deep level stays put while those edges move, so its depth changes by that edge's shift.", "The level (0/−2) takes more than one electron at once (negative U), and there the charge −1 lies 0.22 eV higher.", "At a charge of −2, its 2 nearest S (at first 2.65 Å away) move about 0.1 Å inwards, and its 2 nearest Te (at first 2.79 Å away) move about 0.4 Å inwards. At a charge of 0, one Te atom nearby moves 1.0 Å towards the site, and then has 1 Ag at 2.76 Å, 1 Te at 2.86 Å and 1 Sn at 2.90 Å, while one other Te atom moves 1.0 Å towards the site.", "These energies put the crystal 59 meV per atom above its competing phases of other formulas, so it is taken as level with them, which narrows the chemical potentials' range or fixes them.", "At a charge of −1 the defect can capture an electron from the conduction-band bottom, which frees 0.34 eV. The atoms then move, by 4.2 amu^½ Å in mass-weighted distance, and give 0.15 eV to phonons, so the emission peaks at 0.19 eV. Of that relaxation, 0.05 eV is the correction for the cell's size, mostly for the ions' polarisation beyond it. The motion and its forces are only those within the cell. By the forces that set off that motion, the phonons' mean energy is 16 meV, and so the Huang–Rhys factor is 9.3. That makes the band 0.12 eV wide at half its height in the cold, and 0.21 eV at 300 K. The two states' parabolas cross 0.06 eV up, which is the classical barrier to capture without light. Any error in HSE06's gap passes into these energies. This capture is at the level (−1/−2), 0.31 eV above the valence-band top and 0.34 eV below the conduction-band bottom. That isn't among the levels above, since the state at a charge of −1 misses being stable by 0.22 eV where it comes nearest. In that state, with one unpaired electron and 40% of the atoms' spin on two Te, its 2 nearest S (at first 2.65 Å away) move about 0.05 Å inwards, and its 2 nearest Te (at first 2.79 Å away) move about 0.55 Å inwards. Stiff modes rule the phonons' mean energy, so the Huang–Rhys factor is a lower bound. By these energies so much of what the capture frees goes to phonons that it would hardly give light, so its peak and width are only for information. In our tests in GaN, this method's emission peaks were 0.15 to 0.9 eV too low.", "At a charge of 0 or above, the vacancy's holes can bond the anions around it in many ways. So further starting structures brought those anions together, or moved one towards the empty site. The most promising new structures, if any, were also relaxed in r²SCAN+rVV10, and count where it finds them clearly lower. A still lower one isn't ruled out. That near the conduction-band bottom, and at so high a charge, (0/−2) may not lie in the gap at all, given the error of the correction for the cell's size.", "No growth is in equilibrium with so unstable a crystal. Its own atoms' chemical potentials are on average 0.06 eV higher than those that are used, and one element's may be many times that, which would shift the formation energies, but not the levels.", "The level (0/−2) lies inside r²SCAN's own conduction band, and would leave the gap if it moved with that edge to HSE06's. Only the nearest neighbours are listed, so longer bonds may be left out."], "on_the_method": {"known_error": "This sort of defect wasn't checked systematically, but donors' levels deeper than 0.1 eV were 0.4 eV from measured ones on average, and anion vacancies' 0.6 eV; formation energies were 0.5 eV off for Schottky and Frenkel pairs, nearly all in halides, and a like calculation of neutral oxygen vacancies was 0.8 eV off."}}, "run_times": {"this_property": ["Our DFT code, r²SCAN single point, 2 runs (8 atoms): 6 s (48 k-points) and 18 s (200 k-points) on 4 vCPUs (AMD EPYC).", "Our DFT code, r²SCAN single point with band energies (8 atoms, 96 k-points, bands at 194 k-points): 19 s on 16 vCPUs (AMD EPYC).", "Our DFT code, r²SCAN single point with band energies, 3 runs (8 atoms, 96 k-points): from 13 s (bands at 6 k-points) to 19 s (bands at 16 k-points) on 4 vCPUs (AMD EPYC), summing to 48 s.", "Our DFT code, HSE06 single point with band energies, 2 runs (8 atoms, 75 k-points): 2.7 min (bands at 5 k-points) and 2.9 min (bands at 2 k-points) on 16 vCPUs.", "Our DFT code, HSE06 single point (8 atoms, 75 k-points): 60 s on 16 vCPUs (AMD EPYC).", "Our DFT code, r²SCAN single point with band energies (8 atoms, 75 k-points, bands at 4 k-points): 10 s on 4 vCPUs (AMD EPYC 9R45).", "Our DFT code, r²SCAN DFPT permittivity and Born charges with their ground state (8 atoms, 48 k-points): 8.1 min on 4 vCPUs (Intel Xeon 6975P-C).", "Our DFT code, r²SCAN DFPT Γ-point phonons with their ground state (8 atoms, 48 k-points): 46 min on 4 vCPUs (AMD EPYC).", "pydefect, finite-size charge corrections, 19 runs: 2 to 3 s each on 4 vCPUs, summing to 45 s.", "Its runs, timed or not, include those on the perfect crystal, and any on an element, but not those behind its hull of competing phases."]}}